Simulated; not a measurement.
{"formula": "BeSiN2", "space_group": "Pna2_1", "property": "second-order optical susceptibility", "method": {"name": "r²SCAN perturbation theory to third order, for the electrons at low frequency with the ions held", "program": "The DFT code for the response and 0.2.0 for the crystal's structure, with our own scripts for the figures over directions", "known_error": "In our tests on 17 crystals with gaps over 1.5 eV in r²SCAN, a main entry was typically 15% from the one measured with infrared light and at worst 3 times it, in NaNO₂, and small entries were far rougher."}, "notes": ["The response has local fields but no excitons, and keeps r²SCAN's own gap, which is about 5.8 eV on its k-mesh, though a mesh can miss the band edges.", "d is half of χ⁽²⁾, in Voigt's notation with x, y and z along a, b and c. Symmetry, and Kleinman's at low frequency, gives the entries that aren't listed, and all change sign in the inverted crystal.", "A powder's d is Kurtz and Perry's root mean square over orientations, which ignores phase matching. The largest d is a size, without its sign.", "Miller's ratio is the powder's d over the cube of the mean linear susceptibility.", "The remaining notes are on the crystal's structure and ground state.", "The gap in r²SCAN is typically 20 to 30% too narrow, by our tests."], "structure": {"cell": {"a": 4.971, "b": 5.741, "c": 4.673}, "sites": [["Be", "4a", 0.083, 0.1252, 0], ["Si", "4a", 0.0851, 0.625, -0.0003], ["N", "4a", 0.0847, 0.1281, 0.3795], ["N", "4a", 0.079, 0.6221, 0.374]], "relaxed_in": "r²SCAN", "starting_structure": "a measured one from the Crystallography Open Database"}, "values": {"powder_d_pm_per_V": 1.14, "largest_d_with_pump_and_harmonic_polarised_alike_pm_per_V": 1.39, "light_polarised_for_that_d": "at θ = 53° from z and φ = 0° from x", "d_pm_per_V": {"d31": -1.15, "d32": -1.08, "d33": -0.3}, "refractive_indices_for_light_polarised": {"along a": 2.064, "along b": 2.054, "along c": 2.096}, "miller_ratio_pm_per_V": 0.032}, "ground_state": {"method": "r²SCAN", "program": "dft", "energy_above_hull_meV_per_atom": 0, "magnetic_order": "none"}, "notes_on_the_results": {"notes": ["The structure was relaxed with older ones."]}, "run_times": {"this_property": ["r²SCAN DFPT Raman tensors and χ⁽²⁾ with their ground state (16 atoms, 48 k-points, further k-points of its own for the field's response): 61 s on 16 vCPUs (Intel Xeon)."]}}